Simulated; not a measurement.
{"formula": "B6P", "space_group": "R-3m", "property": "point defect", "of": {"defect": "P vacancy"}, "method": {"name": "r²SCAN supercell at one k-point, searched from several starting structures in PBEsol, corrected for its size, and set against HSE06's band edges", "program": "VASP 6.6.1, with our DFT code for the band edges and the permittivity, and pydefect 0.10.1 for the correction"}, "notes": ["Charges from +3 to −3 were calculated, in a supercell of 112 atoms whose images lie 10.5 Å apart. There, at one mean-value k-point, away from Γ, VASP relaxed 23 defect structures with PBEsol, and then, with r²SCAN, the best at each charge that the defect held. A relaxation stops, often at its first step in the second functional, once it is predicted to gain under 4 meV more in the first or 8 meV in the second, and that gain is counted. One that runs out of steps may have up to 50 meV left. The size correction (after Kumagai and Oba) uses a static permittivity of 7.5 to 7.7 by axis.", "The remaining notes are on the crystal's structure and ground state.", "The gap in r²SCAN is typically 20 to 30% too narrow, by our tests."], "caution": "Some of these results are doubtful; see the notes after them.", "structure": {"cell": {"a": 5.98, "c": 11.829}, "sites": [["B", "18h", 0.1046, 0.8954, 0.3826], ["B", "18h", 0.1555, 0.8445, 0.5284], ["P", "6c", 0, 0, 0.0949]], "relaxed_in": "r²SCAN", "starting_structure": "a calculated one from the Materials Project"}, "values": {"host_band_gap_eV": 3.22, "stable_charges": [1, 0, -1, -2], "transition_levels": [{"charges": "+1/0", "above_valence_band_eV": 1.19, "below_conduction_band_eV": 2.03}, {"charges": "0/-1", "above_valence_band_eV": 1.36, "below_conduction_band_eV": 1.86}, {"charges": "-1/-2", "above_valence_band_eV": 2.59, "below_conduction_band_eV": 0.62}], "formation_energy_with_fermi_level_at_valence_band_top_eV": {"+2": 3.29, "+1": 3.07, "0": 4.26, "-1": 5.62, "-2": 8.21, "-3": 11.59}, "formation_energy_with_fermi_level_in_mid_gap_eV": 4.01, "growth_for_these_energies": {"favours_the_defect": "most", "chemical_potentials_from_elements_at_0_K_eV": {"P": -2.28}, "in_equilibrium_with": ["elemental B"]}, "opposite_growth": {"chemical_potentials_from_elements_at_0_K_eV": {"P": -0.71}, "in_equilibrium_with": ["solid BP from the Materials Project"], "adds_to_formation_energy_eV": 1.57}, "unpaired_electrons": {"+1": 0, "0": 1, "-1": 0, "-2": 1}, "capture_of_a_carrier": {"charge_before": 0, "captures": "electron", "zero_phonon_line_eV": 1.86, "relaxation_energy_eV": 1.21, "mean_phonon_energy_meV": null, "huang_rhys_factor": null, "classical_barrier_to_nonradiative_capture_eV": null, "emission_peak_if_radiative_eV": 0.65, "emission_width_at_300_K_eV": 0.61}}, "ground_state": {"method": "r²SCAN", "program": "our DFT code", "energy_above_hull_meV_per_atom": 0, "magnetic_order": "none"}, "notes_on_the_results": {"notes": ["Aligned by the mean electrostatic potential, HSE06's valence-band top lies 0.36 eV below r²SCAN's, and its conduction-band bottom 0.17 eV above r²SCAN's, whose gap is 2.68 eV with the supercell's settings. Unless it is said below, a deep level stays put while those edges move, so its depth changes by that edge's shift.", "At a charge of +1, its 3 nearest B (at first 1.91 Å away) move about 0.1 Å outwards, and its nearest P (at first 2.24 Å away) moves about 0.05 Å inwards. At a charge of 0, with one unpaired electron and 55% of the atoms' spin on one P, its 3 nearest B (at first 1.91 Å away) move by under 0.05 Å on average, and its nearest P (at first 2.24 Å away) moves about 0.1 Å outwards. At a charge of −1, one B atom nearby moves 2.3 Å, into the empty site, and then has 2 B at 1.70 Å and 1 P at 2.01 Å. At a charge of −2, with one unpaired electron and 59% of the atoms' spin on three B, one B atom nearby moves 2.3 Å, into the empty site, and then has 2 B at 1.71 Å and 1 P at 2.01 Å.", "At a charge of 0 the defect can capture an electron from the conduction-band bottom, which frees 1.86 eV. The atoms then rearrange, by 7.8 amu^½ Å in mass-weighted distance, and give 1.21 eV to phonons, so the emission peaks at 0.65 eV. An atom moves by 1.5 Å or more, so that distance is too long if a like site lies nearer. By the forces that set off that motion, the phonons' mean energy is 23 meV, and so the Huang–Rhys factor is 52. That makes the band 0.40 eV wide at half its height in the cold, and 0.61 eV at 300 K. The two states' parabolas cross 0.09 eV up, which is the classical barrier to capture without light. Any error in HSE06's gap passes into these energies. One pair of parabolas doesn't describe so long a move, so the phonons' energy, the Huang–Rhys factor and the barrier can't be trusted. In our tests in GaN, this method's emission peaks were 0.15 to 0.9 eV too low.", "The size correction reaches 2.7 eV, so the energy at a charge of −3 is less sure. The charge 0 is stable by only 0.09 eV, which is within this method's error, so it may not be stable at all. At a charge of −1 and −2 it has in effect become B on P's site beside a vacancy of B. No barrier to that change was calculated, so a plain vacancy may persist, with other levels. Only the nearest neighbours are listed, so longer bonds may be left out. HSE06 often makes so wide a gap too narrow, by a few tenths of an eV or, in the widest, by over 2 eV, so levels may lie further from one edge or both than is given, and one just inside the true gap may be missed. The edges' error also passes into the formation energies of charged states, and of those with a shallow or localised carrier."], "on_the_method": {"known_error": "This sort of defect wasn't checked systematically, but donors' levels deeper than 0.1 eV were 0.4 eV from measured ones on average, and anion vacancies' 0.6 eV; formation energies were 0.5 eV off for Schottky and Frenkel pairs, nearly all in halides, and a like calculation of neutral oxygen vacancies was 0.8 eV off."}}, "run_times": {"this_property": ["Our DFT code, r²SCAN single point (14 atoms, 80 k-points): 5 s on 4 vCPUs (Intel Xeon 6975P-C).", "Our DFT code, HSE06 single point with band energies (14 atoms, 80 k-points, bands at 4 k-points): 27 s on 16 vCPUs (AMD EPYC).", "Our DFT code, r²SCAN single point with band energies (14 atoms, 175 k-points, bands at 4 k-points): 13 s on 4 vCPUs (AMD EPYC 7571).", "Our DFT code, r²SCAN DFPT Γ-point phonons, permittivity and Born charges with their ground state (14 atoms, 5×5×5 k-mesh, further k-points of its own for the field's response): 17 s on 16 vCPUs (AMD EPYC).", "pydefect, finite-size charge corrections, 27 runs: 2 to 4 s each on 4 vCPUs, summing to 69 s.", "Its runs, timed or not, include those on the perfect crystal, and any on an element, but not those behind its hull of competing phases."]}}